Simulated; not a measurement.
{"series": "Core levels of the products of the adsorption of MoO2Cl2 on Si(100)", "what_changes": "how the surface is ended", "about": "These values are gathered from the members' own records, and the series may have further members that aren't given here. A pair of members is compared in the methods that have both. The methods disagree on it if two put it in opposite orders, each by more than any stated margin, and it's otherwise too close to tell if one is within that margin. Signs are counted likewise. A percentage is null where the mean size is within the margin. Agreement between methods doesn't show that they're right.", "quantities": [{"quantity": "Mo 3d5/2 binding energy from the clean face's vacuum level, in eV", "methods_and_checks": ["Plane-wave PAW DFT in VASP 6.6.1, as the difference of total energies with and without a core hole, corrected on a surface for the hole's periodic images. Each functional takes the same structure, which r²SCAN+rVV10 in our DFT code relaxed, mostly from a learned potential's proposal. Each element's binding energies are tied to one measured line, so the functionals' agreement on their size shows little, and it's their changes between members that test them. The runs have a frozen core, and on our test molecules r²SCAN's 2p shifts of Al, Si, P and S were on average 6 to 7% larger than all-electron PySCF's, by up to 0.6 eV, and some metals' were off by as large a share or more. A small shift whose initial- and final-state parts nearly cancel can be off by a larger one. A member with unlike atoms of an element gives the sort that its note names. Unless the quantity names an element, that atom can be of another element from one member to the next, as the one that binds comes first. Outside metals each face has its own zero, its vacuum level, so a change of binding energy between faces includes that of their potentials, and spectra wouldn't show it as it stands. Members can differ in their site and coverage, and their own records have the known errors."], "members": [{"member": "bare Si(100), with buckled dimers (p(2×2))", "note": "3d5/2 of Mo in ClMoO2, bonded to 2 O and Cl, and to Si of the surface; its own record has a doubt; its sort is unchecked against measurements. Its energy was slow to settle, probably as electrons drifted into a level that the hole pulls down, so every functional's value may include some or all of that transfer.", "r²SCAN": 234.54, "HSE06": 234.99, "PBEsol": 234.13}, {"member": "Si(100)-(2×1), with one Br on each dimer atom", "note": "3d5/2 of Mo in Cl2MoO2, bonded to 2 O and 2 Cl, and to Br of the surface; its own record has a doubt; its sort is unchecked against measurements. Its energy was slow to settle, probably as electrons drifted into a level that the hole pulls down, so every functional's value may include some or all of that transfer.", "r²SCAN": 236.63, "HSE06": 237.45, "PBEsol": 236.19}, {"member": "Si(100)-(2×1), with one Cl on each dimer atom", "note": "3d5/2 of Mo in Cl2MoO2, bonded to 2 O and 2 Cl, and to Cl of the surface; its own record has a doubt; its sort is unchecked against measurements. Its energy was slow to settle, probably as electrons drifted into a level that the hole pulls down, so every functional's value may include some or all of that transfer.", "r²SCAN": 236.95, "HSE06": 237.78, "PBEsol": 236.5}, {"member": "Si(100)-(2×1), with one H on each dimer atom", "note": "3d5/2 of Mo in Cl2HMoO, bonded to O, H and 2 Cl, and to Si of the surface; its own record has a doubt; its sort is unchecked against measurements. Its energy was slow to settle, probably as electrons drifted into a level that the hole pulls down, so every functional's value may include some or all of that transfer.", "r²SCAN": 234.88, "HSE06": 235.47, "PBEsol": 234.44}, {"member": "Si(100)-(2×1), with one NH₂ and one H on each dimer, and every NH₂ on the same side of the row", "note": "3d5/2 of Mo in Cl2MoO, bonded to O and 2 Cl, and to 2 N of the surface; its own record has a doubt; its sort is unchecked against measurements. Its energy was slow to settle, probably as electrons drifted into a level that the hole pulls down, so every functional's value may include some or all of that transfer.", "r²SCAN": 233.75, "HSE06": 234.11, "PBEsol": 233.58}, {"member": "Si(100)-(2×1), with one OH and one H on each dimer, and every OH on the same side of the row", "note": "3d5/2 of Mo in Cl2MoO2, bonded to 2 O and 2 Cl, and to Si of the surface; its own record has a doubt; its sort is unchecked against measurements. Its energy was slow to settle, probably as electrons drifted into a level that the hole pulls down, so every functional's value may include some or all of that transfer.", "r²SCAN": 235.0, "HSE06": 235.79, "PBEsol": 234.53}], "agreement": {"margin": 0.1, "all methods": {"on_each_member's_sign": {"agree": 6, "disagree": 0}, "on_each_pair's_order": {"agree": 14, "disagree": 0, "too_close_to_tell": 1}}, "HSE06 against r²SCAN": {"on_each_member's_sign": {"agree": 6, "disagree": 0}, "on_each_pair's_order": {"agree": 15, "disagree": 0}, "mean_difference": 0.64, "mean_absolute_difference_as_percent_of_the_mean_size": 0.3, "mean_absolute_difference_in_changes_between_members_as_percent_of_their_mean_size": 16.3}, "PBEsol against r²SCAN": {"on_each_member's_sign": {"agree": 6, "disagree": 0}, "on_each_pair's_order": {"agree": 14, "disagree": 0, "too_close_to_tell": 1}, "mean_difference": -0.397, "mean_absolute_difference_as_percent_of_the_mean_size": 0.2, "mean_absolute_difference_in_changes_between_members_as_percent_of_their_mean_size": 7.2}}}, {"quantity": "shift from free MoO2Cl2's Mo bonded to 2 O and 2 Cl, in eV", "methods_and_checks": ["Plane-wave PAW DFT in VASP 6.6.1, as the difference of total energies with and without a core hole, corrected on a surface for the hole's periodic images. Each functional takes the same structure, which r²SCAN+rVV10 in our DFT code relaxed, mostly from a learned potential's proposal. Each element's binding energies are tied to one measured line, so the functionals' agreement on their size shows little, and it's their changes between members that test them. The runs have a frozen core, and on our test molecules r²SCAN's 2p shifts of Al, Si, P and S were on average 6 to 7% larger than all-electron PySCF's, by up to 0.6 eV, and some metals' were off by as large a share or more. A small shift whose initial- and final-state parts nearly cancel can be off by a larger one. A member with unlike atoms of an element gives the sort that its note names. Unless the quantity names an element, that atom can be of another element from one member to the next, as the one that binds comes first. Outside metals each face has its own zero, its vacuum level, so a change of binding energy between faces includes that of their potentials, and spectra wouldn't show it as it stands. Members can differ in their site and coverage, and their own records have the known errors."], "members": [{"member": "bare Si(100), with buckled dimers (p(2×2))", "note": "3d5/2 of Mo in ClMoO2, bonded to 2 O and Cl, and to Si of the surface; counted from free MoO2Cl2's Mo bonded to 2 O and 2 Cl; its own record has a doubt; its sort is unchecked against measurements. Its energy was slow to settle, probably as electrons drifted into a level that the hole pulls down, so every functional's value may include some or all of that transfer.", "r²SCAN": -5.08, "HSE06": -5.28, "PBEsol": -5.01}, {"member": "Si(100)-(2×1), with one Br on each dimer atom", "note": "3d5/2 of Mo in Cl2MoO2, bonded to 2 O and 2 Cl, and to Br of the surface; counted from free MoO2Cl2's Mo bonded to 2 O and 2 Cl; its own record has a doubt; its sort is unchecked against measurements. Its energy was slow to settle, probably as electrons drifted into a level that the hole pulls down, so every functional's value may include some or all of that transfer.", "r²SCAN": -2.98, "HSE06": -2.83, "PBEsol": -2.95}, {"member": "Si(100)-(2×1), with one Cl on each dimer atom", "note": "3d5/2 of Mo in Cl2MoO2, bonded to 2 O and 2 Cl, and to Cl of the surface; counted from free MoO2Cl2's Mo bonded to 2 O and 2 Cl; its own record has a doubt; its sort is unchecked against measurements. Its energy was slow to settle, probably as electrons drifted into a level that the hole pulls down, so every functional's value may include some or all of that transfer.", "r²SCAN": -2.66, "HSE06": -2.49, "PBEsol": -2.64}, {"member": "Si(100)-(2×1), with one H on each dimer atom", "note": "3d5/2 of Mo in Cl2HMoO, bonded to O, H and 2 Cl, and to Si of the surface; counted from free MoO2Cl2's Mo bonded to 2 O and 2 Cl; its own record has a doubt; its sort is unchecked against measurements. Its energy was slow to settle, probably as electrons drifted into a level that the hole pulls down, so every functional's value may include some or all of that transfer.", "r²SCAN": -4.73, "HSE06": -4.81, "PBEsol": -4.7}, {"member": "Si(100)-(2×1), with one NH₂ and one H on each dimer, and every NH₂ on the same side of the row", "note": "3d5/2 of Mo in Cl2MoO, bonded to O and 2 Cl, and to 2 N of the surface; counted from free MoO2Cl2's Mo bonded to 2 O and 2 Cl; its own record has a doubt; its sort is unchecked against measurements. Its energy was slow to settle, probably as electrons drifted into a level that the hole pulls down, so every functional's value may include some or all of that transfer.", "r²SCAN": -5.87, "HSE06": -6.17, "PBEsol": -5.56}, {"member": "Si(100)-(2×1), with one OH and one H on each dimer, and every OH on the same side of the row", "note": "3d5/2 of Mo in Cl2MoO2, bonded to 2 O and 2 Cl, and to Si of the surface; counted from free MoO2Cl2's Mo bonded to 2 O and 2 Cl; its own record has a doubt; its sort is unchecked against measurements. Its energy was slow to settle, probably as electrons drifted into a level that the hole pulls down, so every functional's value may include some or all of that transfer.", "r²SCAN": -4.61, "HSE06": -4.49, "PBEsol": -4.61}], "agreement": {"margin": 0.1, "all methods": {"on_each_member's_sign": {"agree": 6, "disagree": 0}, "on_each_pair's_order": {"agree": 14, "disagree": 0, "too_close_to_tell": 1}}, "HSE06 against r²SCAN": {"on_each_member's_sign": {"agree": 6, "disagree": 0}, "on_each_pair's_order": {"agree": 15, "disagree": 0}, "mean_difference": -0.0233, "mean_absolute_difference_as_percent_of_the_mean_size": 3.9, "mean_absolute_difference_in_changes_between_members_as_percent_of_their_mean_size": 16.0}, "PBEsol against r²SCAN": {"on_each_member's_sign": {"agree": 6, "disagree": 0}, "on_each_pair's_order": {"agree": 14, "disagree": 0, "too_close_to_tell": 1}, "mean_difference": 0.0767, "mean_absolute_difference_as_percent_of_the_mean_size": 1.8, "mean_absolute_difference_in_changes_between_members_as_percent_of_their_mean_size": 7.6}}}, {"quantity": "Cl 2p3/2 binding energy from the clean face's vacuum level, in eV", "methods_and_checks": ["Plane-wave PAW DFT in VASP 6.6.1, as the difference of total energies with and without a core hole, corrected on a surface for the hole's periodic images. Each functional takes the same structure, which r²SCAN+rVV10 in our DFT code relaxed, mostly from a learned potential's proposal. Each element's binding energies are tied to one measured line, so the functionals' agreement on their size shows little, and it's their changes between members that test them. The runs have a frozen core, and on our test molecules r²SCAN's 2p shifts of Al, Si, P and S were on average 6 to 7% larger than all-electron PySCF's, by up to 0.6 eV, and some metals' were off by as large a share or more. A small shift whose initial- and final-state parts nearly cancel can be off by a larger one. A member with unlike atoms of an element gives the sort that its note names. Unless the quantity names an element, that atom can be of another element from one member to the next, as the one that binds comes first. Outside metals each face has its own zero, its vacuum level, so a change of binding energy between faces includes that of their potentials, and spectra wouldn't show it as it stands. Members can differ in their site and coverage, and their own records have the known errors."], "members": [{"member": "bare Si(100), with buckled dimers (p(2×2))", "note": "2p3/2 of Cl, bonded to Si of the surface; its sort is unchecked against measurements", "r²SCAN": 204.11, "HSE06": 204.05, "PBEsol": 204.02}, {"member": "Si(100)-(2×1), with one Br on each dimer atom", "note": "2p3/2 of Cl in Cl2MoO2, bonded to Mo; its own record has a doubt; its sort is unchecked against measurements. Its energy was slow to settle, probably as electrons drifted into a level that the hole pulls down, so every functional's value may include some or all of that transfer.", "r²SCAN": 203.46, "HSE06": 203.64, "PBEsol": 203.46}, {"member": "Si(100)-(2×1), with one Cl on each dimer atom", "note": "2p3/2 of Cl in Cl2MoO2, bonded to Mo; its own record has a doubt; its sort is unchecked against measurements. Its energy was slow to settle, probably as electrons drifted into a level that the hole pulls down, so every functional's value may include some or all of that transfer.", "r²SCAN": 203.74, "HSE06": 203.94, "PBEsol": 203.72}, {"member": "Si(100)-(2×1), with one H on each dimer atom", "note": "2p3/2 of Cl in Cl2HMoO, bonded to Mo; its own record has a doubt; its sort is unchecked against measurements. Its energy was slow to settle, probably as electrons drifted into a level that the hole pulls down, so every functional's value may include some or all of that transfer.", "r²SCAN": 203.69, "HSE06": 203.78, "PBEsol": 203.71}, {"member": "Si(100)-(2×1), with one NH₂ and one H on each dimer, and every NH₂ on the same side of the row", "note": "2p3/2 of Cl in Cl2MoO, bonded to Mo; its sort is unchecked against measurements", "r²SCAN": 201.65, "HSE06": 201.52, "PBEsol": 201.89}, {"member": "Si(100)-(2×1), with one OH and one H on each dimer, and every OH on the same side of the row", "note": "2p3/2 of Cl in Cl2MoO2, bonded to Mo; its own record has a doubt; its sort is unchecked against measurements. Its energy was slow to settle, probably as electrons drifted into a level that the hole pulls down, so every functional's value may include some or all of that transfer.", "r²SCAN": 202.87, "HSE06": 203.05, "PBEsol": 202.88}], "agreement": {"margin": 0.1, "all methods": {"on_each_member's_sign": {"agree": 6, "disagree": 0}, "on_each_pair's_order": {"agree": 14, "disagree": 0, "too_close_to_tell": 1}}, "HSE06 against r²SCAN": {"on_each_member's_sign": {"agree": 6, "disagree": 0}, "on_each_pair's_order": {"agree": 14, "disagree": 0, "too_close_to_tell": 1}, "mean_difference": 0.0767, "mean_absolute_difference_as_percent_of_the_mean_size": 0.1, "mean_absolute_difference_in_changes_between_members_as_percent_of_their_mean_size": 16.2}, "PBEsol against r²SCAN": {"on_each_member's_sign": {"agree": 6, "disagree": 0}, "on_each_pair's_order": {"agree": 14, "disagree": 0, "too_close_to_tell": 1}, "mean_difference": 0.0267, "mean_absolute_difference_as_percent_of_the_mean_size": 0.0, "mean_absolute_difference_in_changes_between_members_as_percent_of_their_mean_size": 11.8}}}, {"quantity": "shift from free MoO2Cl2's Cl bonded to Mo, in eV", "methods_and_checks": ["Plane-wave PAW DFT in VASP 6.6.1, as the difference of total energies with and without a core hole, corrected on a surface for the hole's periodic images. Each functional takes the same structure, which r²SCAN+rVV10 in our DFT code relaxed, mostly from a learned potential's proposal. Each element's binding energies are tied to one measured line, so the functionals' agreement on their size shows little, and it's their changes between members that test them. The runs have a frozen core, and on our test molecules r²SCAN's 2p shifts of Al, Si, P and S were on average 6 to 7% larger than all-electron PySCF's, by up to 0.6 eV, and some metals' were off by as large a share or more. A small shift whose initial- and final-state parts nearly cancel can be off by a larger one. A member with unlike atoms of an element gives the sort that its note names. Unless the quantity names an element, that atom can be of another element from one member to the next, as the one that binds comes first. Outside metals each face has its own zero, its vacuum level, so a change of binding energy between faces includes that of their potentials, and spectra wouldn't show it as it stands. Members can differ in their site and coverage, and their own records have the known errors."], "members": [{"member": "bare Si(100), with buckled dimers (p(2×2))", "note": "2p3/2 of Cl, bonded to Si of the surface; counted from free MoO2Cl2's Cl bonded to Mo; its sort is unchecked against measurements", "r²SCAN": -2.43, "HSE06": -2.54, "PBEsol": -2.55}, {"member": "Si(100)-(2×1), with one Br on each dimer atom", "note": "2p3/2 of Cl in Cl2MoO2, bonded to Mo; counted from free MoO2Cl2's Cl bonded to Mo; its own record has a doubt; its sort is unchecked against measurements. Its energy was slow to settle, probably as electrons drifted into a level that the hole pulls down, so every functional's value may include some or all of that transfer.", "r²SCAN": -3.08, "HSE06": -2.95, "PBEsol": -3.11}, {"member": "Si(100)-(2×1), with one Cl on each dimer atom", "note": "2p3/2 of Cl in Cl2MoO2, bonded to Mo; counted from free MoO2Cl2's Cl bonded to Mo; its own record has a doubt; its sort is unchecked against measurements. Its energy was slow to settle, probably as electrons drifted into a level that the hole pulls down, so every functional's value may include some or all of that transfer.", "r²SCAN": -2.8, "HSE06": -2.65, "PBEsol": -2.85}, {"member": "Si(100)-(2×1), with one H on each dimer atom", "note": "2p3/2 of Cl in Cl2HMoO, bonded to Mo; counted from free MoO2Cl2's Cl bonded to Mo; its own record has a doubt; its sort is unchecked against measurements. Its energy was slow to settle, probably as electrons drifted into a level that the hole pulls down, so every functional's value may include some or all of that transfer.", "r²SCAN": -2.85, "HSE06": -2.81, "PBEsol": -2.85}, {"member": "Si(100)-(2×1), with one NH₂ and one H on each dimer, and every NH₂ on the same side of the row", "note": "2p3/2 of Cl in Cl2MoO, bonded to Mo; counted from free MoO2Cl2's Cl bonded to Mo; its sort is unchecked against measurements", "r²SCAN": -4.89, "HSE06": -5.07, "PBEsol": -4.68}, {"member": "Si(100)-(2×1), with one OH and one H on each dimer, and every OH on the same side of the row", "note": "2p3/2 of Cl in Cl2MoO2, bonded to Mo; counted from free MoO2Cl2's Cl bonded to Mo; its own record has a doubt; its sort is unchecked against measurements. Its energy was slow to settle, probably as electrons drifted into a level that the hole pulls down, so every functional's value may include some or all of that transfer.", "r²SCAN": -3.67, "HSE06": -3.54, "PBEsol": -3.69}], "agreement": {"margin": 0.1, "all methods": {"on_each_member's_sign": {"agree": 6, "disagree": 0}, "on_each_pair's_order": {"agree": 14, "disagree": 0, "too_close_to_tell": 1}}, "HSE06 against r²SCAN": {"on_each_member's_sign": {"agree": 6, "disagree": 0}, "on_each_pair's_order": {"agree": 14, "disagree": 0, "too_close_to_tell": 1}, "mean_difference": 0.0267, "mean_absolute_difference_as_percent_of_the_mean_size": 3.8, "mean_absolute_difference_in_changes_between_members_as_percent_of_their_mean_size": 16.2}, "PBEsol against r²SCAN": {"on_each_member's_sign": {"agree": 6, "disagree": 0}, "on_each_pair's_order": {"agree": 14, "disagree": 0, "too_close_to_tell": 1}, "mean_difference": -0.00167, "mean_absolute_difference_as_percent_of_the_mean_size": 2.2, "mean_absolute_difference_in_changes_between_members_as_percent_of_their_mean_size": 12.0}}}, {"quantity": "O 1s binding energy from the clean face's vacuum level, in eV", "methods_and_checks": ["Plane-wave PAW DFT in VASP 6.6.1, as the difference of total energies with and without a core hole, corrected on a surface for the hole's periodic images. Each functional takes the same structure, which r²SCAN+rVV10 in our DFT code relaxed, mostly from a learned potential's proposal. Each element's binding energies are tied to one measured line, so the functionals' agreement on their size shows little, and it's their changes between members that test them. The runs have a frozen core, and on our test molecules r²SCAN's 2p shifts of Al, Si, P and S were on average 6 to 7% larger than all-electron PySCF's, by up to 0.6 eV, and some metals' were off by as large a share or more. A small shift whose initial- and final-state parts nearly cancel can be off by a larger one. A member with unlike atoms of an element gives the sort that its note names. Unless the quantity names an element, that atom can be of another element from one member to the next, as the one that binds comes first. Outside metals each face has its own zero, its vacuum level, so a change of binding energy between faces includes that of their potentials, and spectra wouldn't show it as it stands. Members can differ in their site and coverage, and their own records have the known errors."], "members": [{"member": "bare Si(100), with buckled dimers (p(2×2))", "note": "1s of O in ClMoO2, bonded to Mo, and to Si of the surface; its sort is unchecked against measurements", "r²SCAN": 535.7, "HSE06": 535.61, "PBEsol": 535.78}, {"member": "Si(100)-(2×1), with one Br on each dimer atom", "note": "1s of O in Cl2MoO2, bonded to Mo, and to Si of the surface; its own record has a doubt; its sort is unchecked against measurements. Its energy was slow to settle, probably as electrons drifted into a level that the hole pulls down, so every functional's value may include some or all of that transfer.", "r²SCAN": 536.28, "HSE06": 536.38, "PBEsol": 536.29}, {"member": "Si(100)-(2×1), with one Cl on each dimer atom", "note": "1s of O in Cl2MoO2, bonded to Mo, and to Si of the surface; its own record has a doubt; its sort is unchecked against measurements. Its energy was slow to settle, probably as electrons drifted into a level that the hole pulls down, so every functional's value may include some or all of that transfer.", "r²SCAN": 536.59, "HSE06": 536.71, "PBEsol": 536.61}, {"member": "Si(100)-(2×1), with one H on each dimer atom", "note": "1s of O, bonded to 2 Si of the surface; its sort is unchecked against measurements", "r²SCAN": 535.77, "HSE06": 535.71, "PBEsol": 535.8}, {"member": "Si(100)-(2×1), with one NH₂ and one H on each dimer, and every NH₂ on the same side of the row", "note": "1s of O, bonded to 2 Si of the surface; its sort is unchecked against measurements", "r²SCAN": 535.56, "HSE06": 535.51, "PBEsol": 535.6}, {"member": "Si(100)-(2×1), with one OH and one H on each dimer, and every OH on the same side of the row", "note": "1s of O in Cl2MoO2, bonded to Mo, and to Si of the surface; its own record has a doubt; its sort is unchecked against measurements. Its energy was slow to settle, probably as electrons drifted into a level that the hole pulls down, so every functional's value may include some or all of that transfer.", "r²SCAN": 535.6, "HSE06": 535.78, "PBEsol": 535.64}], "agreement": {"margin": 0.1, "all methods": {"on_each_member's_sign": {"agree": 6, "disagree": 0}, "on_each_pair's_order": {"agree": 10, "disagree": 1, "too_close_to_tell": 4}}, "HSE06 against r²SCAN": {"on_each_member's_sign": {"agree": 6, "disagree": 0}, "on_each_pair's_order": {"agree": 10, "disagree": 0, "too_close_to_tell": 5}, "mean_difference": 0.0333, "mean_absolute_difference_as_percent_of_the_mean_size": 0.0, "mean_absolute_difference_in_changes_between_members_as_percent_of_their_mean_size": 28.1}, "PBEsol against r²SCAN": {"on_each_member's_sign": {"agree": 6, "disagree": 0}, "on_each_pair's_order": {"agree": 12, "disagree": 0, "too_close_to_tell": 3}, "mean_difference": 0.0367, "mean_absolute_difference_as_percent_of_the_mean_size": 0.0, "mean_absolute_difference_in_changes_between_members_as_percent_of_their_mean_size": 5.8}}}, {"quantity": "shift from free MoO2Cl2's O bonded to Mo, in eV", "methods_and_checks": ["Plane-wave PAW DFT in VASP 6.6.1, as the difference of total energies with and without a core hole, corrected on a surface for the hole's periodic images. Each functional takes the same structure, which r²SCAN+rVV10 in our DFT code relaxed, mostly from a learned potential's proposal. Each element's binding energies are tied to one measured line, so the functionals' agreement on their size shows little, and it's their changes between members that test them. The runs have a frozen core, and on our test molecules r²SCAN's 2p shifts of Al, Si, P and S were on average 6 to 7% larger than all-electron PySCF's, by up to 0.6 eV, and some metals' were off by as large a share or more. A small shift whose initial- and final-state parts nearly cancel can be off by a larger one. A member with unlike atoms of an element gives the sort that its note names. Unless the quantity names an element, that atom can be of another element from one member to the next, as the one that binds comes first. Outside metals each face has its own zero, its vacuum level, so a change of binding energy between faces includes that of their potentials, and spectra wouldn't show it as it stands. Members can differ in their site and coverage, and their own records have the known errors."], "members": [{"member": "bare Si(100), with buckled dimers (p(2×2))", "note": "1s of O in ClMoO2, bonded to Mo, and to Si of the surface; counted from free MoO2Cl2's O bonded to Mo; its sort is unchecked against measurements", "r²SCAN": -2.69, "HSE06": -2.83, "PBEsol": -2.68}, {"member": "Si(100)-(2×1), with one Br on each dimer atom", "note": "1s of O in Cl2MoO2, bonded to Mo, and to Si of the surface; counted from free MoO2Cl2's O bonded to Mo; its own record has a doubt; its sort is unchecked against measurements. Its energy was slow to settle, probably as electrons drifted into a level that the hole pulls down, so every functional's value may include some or all of that transfer.", "r²SCAN": -2.12, "HSE06": -2.06, "PBEsol": -2.17}, {"member": "Si(100)-(2×1), with one Cl on each dimer atom", "note": "1s of O in Cl2MoO2, bonded to Mo, and to Si of the surface; counted from free MoO2Cl2's O bonded to Mo; its own record has a doubt; its sort is unchecked against measurements. Its energy was slow to settle, probably as electrons drifted into a level that the hole pulls down, so every functional's value may include some or all of that transfer.", "r²SCAN": -1.81, "HSE06": -1.73, "PBEsol": -1.86}, {"member": "Si(100)-(2×1), with one H on each dimer atom", "note": "1s of O, bonded to 2 Si of the surface; counted from free MoO2Cl2's O bonded to Mo; its sort is unchecked against measurements", "r²SCAN": -2.62, "HSE06": -2.73, "PBEsol": -2.67}, {"member": "Si(100)-(2×1), with one NH₂ and one H on each dimer, and every NH₂ on the same side of the row", "note": "1s of O, bonded to 2 Si of the surface; counted from free MoO2Cl2's O bonded to Mo; its sort is unchecked against measurements", "r²SCAN": -2.83, "HSE06": -2.93, "PBEsol": -2.86}, {"member": "Si(100)-(2×1), with one OH and one H on each dimer, and every OH on the same side of the row", "note": "1s of O in Cl2MoO2, bonded to Mo, and to Si of the surface; counted from free MoO2Cl2's O bonded to Mo; its own record has a doubt; its sort is unchecked against measurements. Its energy was slow to settle, probably as electrons drifted into a level that the hole pulls down, so every functional's value may include some or all of that transfer.", "r²SCAN": -2.79, "HSE06": -2.66, "PBEsol": -2.83}], "agreement": {"margin": 0.1, "all methods": {"on_each_member's_sign": {"agree": 6, "disagree": 0}, "on_each_pair's_order": {"agree": 10, "disagree": 1, "too_close_to_tell": 4}}, "HSE06 against r²SCAN": {"on_each_member's_sign": {"agree": 6, "disagree": 0}, "on_each_pair's_order": {"agree": 10, "disagree": 0, "too_close_to_tell": 5}, "mean_difference": -0.0133, "mean_absolute_difference_as_percent_of_the_mean_size": 4.2, "mean_absolute_difference_in_changes_between_members_as_percent_of_their_mean_size": 29.0}, "PBEsol against r²SCAN": {"on_each_member's_sign": {"agree": 6, "disagree": 0}, "on_each_pair's_order": {"agree": 12, "disagree": 0, "too_close_to_tell": 3}, "mean_difference": -0.035, "mean_absolute_difference_as_percent_of_the_mean_size": 1.5, "mean_absolute_difference_in_changes_between_members_as_percent_of_their_mean_size": 5.2}}}, {"quantity": "shift from the substrate's own line, of a surface atom that the species has changed, in eV", "methods_and_checks": ["Plane-wave PAW DFT in VASP 6.6.1, as the difference of total energies with and without a core hole, corrected on a surface for the hole's periodic images. Each functional takes the same structure, which r²SCAN+rVV10 in our DFT code relaxed, mostly from a learned potential's proposal. Each element's binding energies are tied to one measured line, so the functionals' agreement on their size shows little, and it's their changes between members that test them. The runs have a frozen core, and on our test molecules r²SCAN's 2p shifts of Al, Si, P and S were on average 6 to 7% larger than all-electron PySCF's, by up to 0.6 eV, and some metals' were off by as large a share or more. A small shift whose initial- and final-state parts nearly cancel can be off by a larger one. A member with unlike atoms of an element gives the sort that its note names. Unless the quantity names an element, that atom can be of another element from one member to the next, as the one that binds comes first. Outside metals each face has its own zero, its vacuum level, so a change of binding energy between faces includes that of their potentials, and spectra wouldn't show it as it stands. Members can differ in their site and coverage, and their own records have the known errors."], "members": [{"member": "bare Si(100), with buckled dimers (p(2×2))", "note": "2p3/2 of surface Si bonded to 3 Si, and to O of the species; its sort is unchecked against measurements", "r²SCAN": 0.74, "HSE06": 0.75, "PBEsol": 0.67}, {"member": "Si(100)-(2×1), with one Br on each dimer atom", "note": "2p3/2 of surface Si bonded to 3 Si, and to O of the species; its sort is unchecked against measurements", "r²SCAN": 0.79, "HSE06": 0.81, "PBEsol": 0.7}, {"member": "Si(100)-(2×1), with one Cl on each dimer atom", "note": "2p3/2 of surface Si bonded to 3 Si, and to O of the species; its sort is unchecked against measurements", "r²SCAN": 0.83, "HSE06": 0.85, "PBEsol": 0.73}, {"member": "Si(100)-(2×1), with one H on each dimer atom", "note": "2p3/2 of surface Si bonded to 2 Si, and to O and Mo of the species; its sort is unchecked against measurements", "r²SCAN": 1.13, "HSE06": 1.21, "PBEsol": 0.99}, {"member": "Si(100)-(2×1), with one NH₂ and one H on each dimer, and every NH₂ on the same side of the row", "note": "2p3/2 of surface Si bonded to N and 2 Si, and to O of the species; its sort is unchecked against measurements", "r²SCAN": 1.55, "HSE06": 1.56, "PBEsol": 1.39}, {"member": "Si(100)-(2×1), with one OH and one H on each dimer, and every OH on the same side of the row", "note": "2p3/2 of surface Si bonded to O and 2 Si, and to O of the species; its sort is unchecked against measurements", "r²SCAN": 1.78, "HSE06": 1.79, "PBEsol": 1.57}], "agreement": {"margin": 0.1, "all methods": {"on_each_member's_sign": {"agree": 6, "disagree": 0}, "on_each_pair's_order": {"agree": 12, "disagree": 0, "too_close_to_tell": 3}}, "HSE06 against r²SCAN": {"on_each_member's_sign": {"agree": 6, "disagree": 0}, "on_each_pair's_order": {"agree": 12, "disagree": 0, "too_close_to_tell": 3}, "mean_difference": 0.025, "mean_absolute_difference_as_percent_of_the_mean_size": 2.2, "mean_absolute_difference_in_changes_between_members_as_percent_of_their_mean_size": 5.0}, "PBEsol against r²SCAN": {"on_each_member's_sign": {"agree": 6, "disagree": 0}, "on_each_pair's_order": {"agree": 12, "disagree": 0, "too_close_to_tell": 3}, "mean_difference": -0.128, "mean_absolute_difference_as_percent_of_the_mean_size": 11.3, "mean_absolute_difference_in_changes_between_members_as_percent_of_their_mean_size": 12.2}}}]}